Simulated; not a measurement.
{"formula": "NdYCrN4", "space_group": "P2_1/m", "property": "relaxed structure and formation energy", "method": {"name": "r²SCAN", "program": "our DFT code", "known_error": "On compounds of trivalent lanthanides with 4f in the core in our tests, it missed measured volumes by 1.5% and five formation enthalpies by 0.1 eV per atom on average. Its competing phases and elements may have used any of our builds. Put on one zero, their energies agreed within 0.13 meV per atom in nine of ten, but about one magnetic run in fifty ended in another state."}, "notes": ["A learned potential took the relaxation's first steps, and DFT finished it. No distortion of lower symmetry was looked for, except any that an order of spins or orbitals brings, so the crystal may be unstable against one.", "The hull is built from a list of measured and predicted phases of these elements, in the same method. Most of those were relaxed by a learned potential and then loosely by DFT, which in a few left the potential's cell as it was.", "A label such as N1 counts that element's sites, in the structure's order.", "Our list of phases has no other structure of this formula, so none was compared.", "Nd is calculated as trivalent, with its 4f electrons held in the core, so their moment and levels are left out. Its PAW file is pslibrary's, regenerated with an added f projector that was set by agreement with VASP.", "Holding 4f in the core leaves false steps in formation energy from one lanthanide to the next. The energy above the hull mostly cancels these steps. A frozen 4f shell overstates the lanthanides' contraction. In our r²SCAN tests against measured cells, insulators' volumes were typically 2% too large with Pr or Nd and 1 to 2% too small with Dy to Tm, against 0.5% too large with Y, La or Lu.", "The gap in r²SCAN is typically 20 to 30% too narrow, by our tests."], "structure": {"cell": {"a": 5.548, "b": 5.466, "c": 6.803, "beta": 108.27}, "sites": [["Nd", "2e", 0.2207, 0.25, 0.4332], ["Y", "2e", 0.294, 0.25, 0.9613], ["Cr", "2e", 0.7395, 0.25, 0.8073], ["N", "2e", 0.9127, 0.25, 0.0606], ["N", "2e", 0.9395, 0.25, 0.6558], ["N", "4f", 0.4679, 0.5057, 0.2471]], "relaxed_in": "r²SCAN", "before_relaxation": {"source": "a calculated one from the Alexandria database", "space_group": "P2_1/m", "cell": {"a": 5.585, "b": 5.508, "c": 6.824, "beta": 108.17}, "sites": [["Nd", "2e", 0.2238, 0.25, 0.4341], ["Y", "2e", 0.2954, 0.25, 0.9618], ["Cr", "2e", 0.742, 0.25, 0.8076], ["N", "2e", 0.9158, 0.25, 0.0628], ["N", "2e", 0.9419, 0.25, 0.6547], ["N", "4f", 0.4677, 0.5051, 0.2479]]}}, "values": {"formation_energy_eV_per_atom": -1.281, "energy_above_hull_meV_per_atom": 40, "band_gap_eV": 1.55, "gap_is_direct": false, "least_direct_gap_eV": 1.62, "density_g_per_cm3": 5.78, "volume_Å3_per_atom": 13.99, "magnetic_order_without_4f_moments": "none", "dimensions_of_bonding": 3, "is_polar": false, "nearest_neighbours_Å": {"Cr–N": 1.69, "Y–N": 2.34, "Nd–N": 2.49}, "neighbours": {"Nd": "8 N at 2.49 to 2.88 Å, 3 Cr (1 at 3.19 and 2 at 3.23 Å) and 2 Y at 3.36 and 3.49 Å", "Y": "9 N (6 at 2.34 to 2.59 and 3 at 2.95 to 3.28 Å), 4 Cr (1 at 2.92, 1 at 2.97 and 2 at 3.19 Å), 2 Nd at 3.36 and 3.49 Å and 2 Y at 3.50 Å", "Cr": "4 N (1 at 1.69, 2 at 1.73 and 1 at 1.74 Å), 4 Y (1 at 2.92, 1 at 2.97 and 2 at 3.19 Å) and 3 Nd (1 at 3.19 and 2 at 3.23 Å) [CrN₄ tetrahedron, angles 101 to 112°]", "N1": "1 Cr at 1.69 Å, 3 Y (1 at 2.41 and 2 at 2.95 Å) and 1 Nd at 2.57 Å", "N2": "1 Cr at 1.74 Å, 1 Y at 2.37 Å and 3 Nd (1 at 2.49 and 2 at 2.88 Å)", "N3": "1 Cr at 1.73 Å, 2 Y at 2.34 and 2.59 Å and 2 Nd at 2.55 and 2.67 Å"}, "shortest_distances_of_other_pairs_Å": {"Nd–Nd": 3.96}, "lowest_mixture_of_other_formulas": [{"formula": "Nd2CrN4", "space_group": "Pnma", "share_of_atoms": 0.5, "formation_energy_eV_per_atom": -1.274, "structure_is_from": "Alexandria"}, {"formula": "YN", "space_group": "Fm-3m", "share_of_atoms": 0.286, "formation_energy_eV_per_atom": -1.959, "structure_is_from": "the Materials Project"}, {"formula": "CrN", "space_group": "Fm-3m", "share_of_atoms": 0.143, "formation_energy_eV_per_atom": -0.862, "structure_is_from": "the Materials Project"}, {"formula": "N2", "space_group": "Pa-3", "share_of_atoms": 0.071, "formation_energy_eV_per_atom": -0.016, "structure_is_from": "the Materials Project"}], "energy_above_that_mixture_meV_per_atom": 40}, "notes_on_the_results": {"notes": ["Through its 8 N, Nd shares faces with 2 Y, edges with 4 Nd, 2 Y and 3 Cr, and corners with 2 Nd, 5 Y and 2 Cr. Through its 9 N, Y shares faces with 2 Nd, 2 Y and 1 Cr, edges with 2 Nd, 2 Y and 3 Cr, and corners with 5 Nd and 4 Y. Through its 4 N, Cr shares a face with 1 Y, edges with 3 Nd and 3 Y, and corners with 2 Nd.", "The formation energy is relative to double hcp Nd, hcp Y (ferromagnetic in r²SCAN, unlike the real metal; the moments lower that metal by about 40 meV per Y atom), antiferromagnetic bcc Cr and N₂ molecules.", "No moments survive from a start with parallel spins.", "The band gap is indirect, from the zone-boundary point k = (0.5, 0, 0) to a point near k = (0.11, 0, −0.01). The least direct gap lies at a point near k = (0.3, 0, 0.01). Here k is in the reciprocal axes of the conventional cell."]}, "run_times": {"relaxation_and_ground_state": ["The learned potential PET-OMat, first guess at the structure, which DFT may not use (14 atoms): 12 s on 4 vCPUs (AMD EPYC).", "Our DFT code, r²SCAN single point, 2 runs (14 atoms): 9 s (60 k-points, spin-polarised) and 13 s (200 k-points) on 4 vCPUs (AMD EPYC).", "Our DFT code, r²SCAN relaxation (14 atoms, 60 k-points, 7 steps): 5 s on 16 vCPUs (AMD EPYC).", "Our DFT code, r²SCAN single point with band energies (14 atoms, 60 k-points, bands at 104 k-points): 5 s on 16 vCPUs (AMD EPYC).", "Our DFT code, r²SCAN single point with band energies, 2 runs (14 atoms, 60 k-points): 7 s (bands at 24 k-points) and 9 s (bands at 20 k-points) on 4 vCPUs (AMD EPYC).", "Together these used 6.0 vCPU-minutes."]}}